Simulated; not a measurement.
{"material": "NbGe₂ on BAs(110)", "family": "semiconductors under one contact", "design": {"semiconductor": "BAs", "face": "(110)", "contact": "NbGe2"}, "name": "NbGe₂ on BAs(110)", "semiconductor": "BAs", "semiconductor_face": "(110)", "contact": "NbGe2", "contact_structure": "CrSi₂ type", "contact_space_group": "P6_222", "spin": "none, so any magnetic order is left out", "terminating_element": null, "segregated_element": null, "method": "Periodic cells of alternating semiconductor and contact, each with two interfaces and its own orientation of the contact, which takes the strain. The learned potential PET-MAD chose each cell's endings and arrangement. Our DFT code then relaxed all but the semiconductor's middle in r²SCAN (PAW, 480 eV). A barrier joins r²SCAN's Fermi level to the bulk's HSE06 band edges through the electrostatic potential in that middle, with spin–orbit coupling in the valence edge. It and the interface energy are means of the cell's two interfaces. The interface energy is against the bulk semiconductor and the strained contact, whose strain energy is the learned potential's, at the chemical potentials given, and against the pure element for any added atoms. A relaxation has settled once its forces are under 0.12 eV/Å and the next step promises under 0.03 eV, or once they are under 0.35 eV/Å and two steps have gained under 0.03 eV.", "check_against_measurements": {"summary": "The calculated electron barriers were compared with 84 published values, for cleanly laid metals and a few silicides on 16 semiconductors, and their difference between two semiconductors under one contact was 0.42 eV off (root mean square), or 0.38 eV without two partly finished cases. Diamond, SiC, GaN and ZnO were then set aside, as their barriers had been 0.6 to 1.2 eV off in separate checks of changing the contact, and on the other eleven it was 0.30 eV off, against 0.58 eV for predicting none, with barriers that were 0.16 eV too low on average, and nearly 0.4 eV on ZnS, ZnTe and CdTe. The difference between two contacts on one III–V crystal was worse than predicting none, and so was that between two nitrides or other such compounds on Si or Ge. On Ge, counting a later comparison, six of the seven contacts that were calculated under 0.35 eV measure 0.49 to 0.60. The ordered alloys, InAs, GaSb, AlSb, AlP, BP, BAs, BeTe, CdSe, the polar faces of CdS, compound contacts on any of these but Si and Ge, hole barriers, interface energies and the effect of changing the face are unchecked.", "properties": {"electron barrier": {"bar": "missed, with an error in a change of 0.42 eV, against a bar of 0.40 and 1.50 for predicting no change, once two partly finished cases are counted", "least_change_taken_as_resolved": "0.45 eV"}}, "failed": {"a barrier's change between two contacts on one III–V crystal": "an error in a change of 0.22 eV, against a bar of 0.40 and 0.17 for predicting no change", "a barrier's change between two nitrides or other such compounds on Si or Ge": "an error in a change of 0.36 eV, against a bar of 0.40 and 0.26 for predicting no change"}}, "notes": ["with one cell, the barrier is that of the arrangement found, and another search could give a different one", "arsenic's chemical potential is against its layers as r²SCAN relaxed them, which lie much further apart than in grey arsenic", "every interface is clean and at 0 K; the search lets the outer 3 to 4 Å of each crystal mix, which for a reactive metal can take up most or all of the contact, as that may be only 11 Å thick", "the search is short and can miss the lowest arrangement, and the barriers have no image lowering or band bending", "the k-mesh is shifted to leave out the zone's centre, so states at a band's very edge aren't sampled; a negative barrier means that the Fermi level lies in the band, and its size is rough", "VASP supplied the band edges' small steps from the k-mesh to the true extrema, and the spin–orbit shift"], "electron_barrier_eV": 1.12, "hole_barrier_eV": 0.65, "hse06_band_gap_eV": 1.76, "interface_energy_J_per_m2": 1.47, "values_are": "means over the cells", "cells_without_a_result": 0, "barrier_standard_error_eV": 0.19, "barrier_standard_error_is": "from the difference between a cell's two interfaces", "chemical_potentials_against_the_elements_eV": {"B": -0.1, "As": -0.1, "Nb": -0.49, "Ge": -0.25}, "cells": [{"contact_face": "(10-10)", "contact_strains_percent": [-0.1, -3.9], "area_angstrom2": 64.8, "formula": "As48B47Ge36Nb24", "electron_barrier_eV": 1.12, "hole_barrier_eV": 0.65, "interface_energy_J_per_m2": 1.47, "rough_electron_barriers_at_the_semiconductors_upper_and_lower_faces_from_the_field_in_its_middle_eV": [0.92, 1.31], "k_mesh": [4, 4, 1], "largest_force_eV_per_angstrom": 0.057, "relaxation_settled": true, "thickest_mixed_layer_angstrom": 0.0, "contact_atoms": 60, "contact_atoms_over_3.6_angstrom_from_the_semiconductors": 39, "structure_from_the_learned_potential": {"lattice_angstrom": [[6.769, 4.786, 0.0], [-6.769, 4.786, 0.0], [3.173, -2.505, 35.359]], "species": ["Ge", "Ge", "Ge", "Ge", "Nb", "Nb", "Ge", "Ge", "Ge", "Ge", "Ge", "Ge", "Nb", "Nb", "Nb", "Nb", "Nb", "As", "B", "B", "As", "As", "B", "As", "As", "As", "B", "As", "As", "B", "B", "B", "B", "B", "As", "As", "B", "B", "As", "As", "B", "As", "B", "As", "B", "As", "B", "As", "B", "As", "B", "As", "B", "As", "B", "As", "B", "As", "B", "As", "B", "As", "B", "As", "B", "As", "B", "As", "B", "As", "B", "As", "B", "As", "B", "As", "B", "As", "B", "As", "B", "As", "B", "As", "B", "As", "B", "As", "B", "As", "B", "As", "B", "As", "B", "As", "B", "B", "B", "As", "As", "As", "As", "B", "As", "B", "As", "B", "As", "B", "As", "B", "Nb", "Nb", "Nb", "Nb", "Nb", "Ge", "Ge", "Ge", "Ge", "Ge", "Ge", "Nb", "Nb", "Ge", "Ge", "Ge", "Ge", "Ge", "Ge", "Nb", "Nb", "Nb", "Nb", "Ge", "Ge", "Ge", "Ge", "Ge", "Ge", "Nb", "Nb", "Ge", "Ge", "Ge", "Ge", "Ge", "Ge", "Nb", "Nb", "Nb", "Nb", "Ge", "Ge"], "cartesian_positions_angstrom": [[1.541, 3.545, -14.865], [1.517, 8.298, -14.854], [-3.007, 6.003, -14.818], [3.734, 5.984, -14.806], [-0.733, 4.757, -14.216], [6.034, 4.756, -14.142], [-2.972, 3.621, -13.407], [3.841, 3.592, -13.383], [1.477, 1.155, -13.34], [1.464, 5.913, -13.276], [-0.81, 2.432, -12.873], [-0.781, 7.078, -12.619], [1.561, 8.33, -12.098], [1.557, 3.497, -12.093], [3.751, 6.0, -11.976], [-3.113, 6.011, -11.95], [0.116, 1.203, -10.733], [3.495, 3.829, -10.314], [-1.773, 7.148, -10.215], [-1.733, 2.454, -10.192], [-3.338, 3.754, -10.178], [-0.062, 3.763, -10.158], [1.788, 7.175, -10.132], [-0.033, 8.238, -10.06], [-5.07, 5.985, -8.524], [1.733, 5.978, -8.487], [3.392, 4.761, -8.461], [-1.728, 6.011, -8.463], [-1.704, 1.221, -8.45], [-0.006, 4.828, -8.438], [-6.748, 4.775, -8.424], [-3.387, 4.798, -8.384], [1.682, 2.399, -6.806], [1.702, 7.177, -6.773], [3.385, 3.584, -6.776], [0.008, 3.611, -6.769], [-1.696, 7.189, -6.763], [-1.671, 2.414, -6.746], [-3.38, 3.585, -6.745], [-0.001, 8.365, -6.744], [-3.385, 4.787, -5.069], [1.692, 5.983, -5.076], [0.005, 0.004, -5.07], [-1.691, 5.984, -5.076], [0.002, 4.789, -5.07], [-1.689, 1.193, -5.074], [3.381, 4.783, -5.082], [-5.075, 5.99, -5.092], [-1.692, 7.18, -3.384], [-3.384, 3.59, -3.384], [1.692, 2.393, -3.384], [0.0, 8.376, -3.384], [1.692, 7.18, -3.384], [0.0, 3.59, -3.384], [-1.692, 2.393, -3.384], [3.384, 3.59, -3.384], [-6.769, 4.786, -1.692], [-1.692, 5.983, -1.692], [3.384, 4.786, -1.692], [-5.077, 5.983, -1.692], [-3.384, 4.786, -1.692], [1.692, 5.983, -1.692], [0.0, 4.786, -1.692], [-1.692, 1.197, -1.692], [1.692, 2.393, 0.0], [0.0, 8.376, 0.0], [-1.692, 2.393, 0.0], [3.384, 3.59, 0.0], [-1.692, 7.18, 0.0], [-3.384, 3.59, 0.0], [1.692, 7.18, 0.0], [0.0, 3.59, 0.0], [3.384, 4.786, 1.692], [-5.077, 5.983, 1.692], [0.0, 4.786, 1.692], [-1.692, 1.197, 1.692], [-6.769, 4.786, 1.692], [-1.692, 5.983, 1.692], [-3.384, 4.786, 1.692], [1.692, 5.983, 1.692], [-1.692, 2.393, 3.384], [3.384, 3.59, 3.384], [1.692, 7.18, 3.384], [0.0, 3.59, 3.384], [1.692, 2.393, 3.384], [0.0, 8.376, 3.384], [-1.692, 7.18, 3.384], [-3.384, 3.59, 3.384], [-0.003, 4.783, 5.085], [-1.697, 1.192, 5.068], [-3.403, 4.802, 5.062], [1.689, 5.983, 5.077], [3.385, 4.791, 5.082], [-5.08, 5.996, 5.073], [0.008, 0.017, 5.061], [-1.69, 5.971, 5.061], [-1.708, 7.167, 6.716], [-1.689, 2.382, 6.737], [1.695, 2.414, 6.75], [-0.041, 8.372, 6.762], [3.415, 3.591, 6.777], [-3.354, 3.61, 6.775], [-0.032, 3.584, 6.798], [1.692, 7.175, 6.798], [1.758, 5.776, 8.416], [-0.035, 0.038, 8.419], [1.741, 1.346, 8.498], [-0.102, 4.749, 8.475], [-1.727, 6.134, 8.521], [-3.312, 4.799, 8.524], [-1.741, 1.334, 8.542], [3.511, 4.674, 8.547], [1.68, 8.261, 9.165], [-2.012, 3.496, 10.349], [4.848, 3.476, 10.354], [0.167, 5.842, 10.472], [0.15, 1.007, 10.515], [2.508, 4.565, 10.973], [-4.244, 4.724, 11.274], [0.265, 3.434, 11.67], [4.635, 5.88, 11.749], [-2.084, 5.904, 11.775], [0.236, 8.232, 11.778], [2.448, 7.04, 12.522], [2.438, 2.251, 12.612], [-2.017, 3.477, 13.18], [4.716, 3.494, 13.205], [0.197, 5.789, 13.237], [0.168, 1.038, 13.267], [2.453, 4.651, 13.903], [-4.312, 4.63, 13.962], [0.164, 3.45, 14.72], [0.161, 8.232, 14.708], [-2.041, 5.845, 14.706], [4.714, 5.85, 14.721], [2.448, 2.258, 15.449], [2.443, 7.039, 15.442], [0.195, 5.866, 16.163], [0.191, 1.076, 16.169], [-2.074, 3.43, 16.168], [4.695, 3.429, 16.166], [2.44, 4.645, 16.875], [-4.329, 4.648, 16.876], [-2.068, 5.86, 17.569], [4.698, 5.862, 17.572], [0.189, 3.428, 17.582], [0.189, 8.214, 17.581], [2.445, 7.034, 18.304], [2.441, 2.252, 18.299], [0.165, 5.849, 19.03], [0.157, 1.058, 19.039], [4.719, 3.445, 19.024], [-2.046, 3.443, 19.035], [2.438, 4.649, 19.836], [-4.33, 4.632, 19.79]]}, "structure_relaxed_in_r2scan": {"lattice_angstrom": [[6.769, 4.786, 0.0], [-6.769, 4.786, 0.0], [3.233, -2.555, 35.391]], "species": ["Ge", "Ge", "Ge", "Ge", "Nb", "Nb", "Ge", "Ge", "Ge", "Ge", "Ge", "Ge", "Nb", "Nb", "Nb", "Nb", "Nb", "As", "B", "B", "As", "As", "B", "As", "As", "As", "B", "As", "As", "B", "B", "B", "B", "B", "As", "As", "B", "B", "As", "As", "B", "As", "B", "As", "B", "As", "B", "As", "B", "As", "B", "As", "B", "As", "B", "As", "B", "As", "B", "As", "B", "As", "B", "As", "B", "As", "B", "As", "B", "As", "B", "As", "B", "As", "B", "As", "B", "As", "B", "As", "B", "As", "B", "As", "B", "As", "B", "As", "B", "As", "B", "As", "B", "As", "B", "As", "B", "B", "B", "As", "As", "As", "As", "B", "As", "B", "As", "B", "As", "B", "As", "B", "Nb", "Nb", "Nb", "Nb", "Nb", "Ge", "Ge", "Ge", "Ge", "Ge", "Ge", "Nb", "Nb", "Ge", "Ge", "Ge", "Ge", "Ge", "Ge", "Nb", "Nb", "Nb", "Nb", "Ge", "Ge", "Ge", "Ge", "Ge", "Ge", "Nb", "Nb", "Ge", "Ge", "Ge", "Ge", "Ge", "Ge", "Nb", "Nb", "Nb", "Nb", "Ge", "Ge"], "cartesian_positions_angstrom": [[1.495, 3.584, -14.872], [1.483, 8.346, -14.84], [-3.069, 6.06, -14.816], [3.664, 6.041, -14.811], [-0.786, 4.812, -14.248], [5.968, 4.812, -14.144], [-3.002, 3.668, -13.394], [3.8, 3.62, -13.374], [1.427, 1.21, -13.365], [1.419, 5.961, -13.294], [-0.842, 2.483, -12.9], [-0.832, 7.104, -12.628], [1.554, 8.365, -12.079], [1.528, 3.543, -12.087], [3.72, 6.05, -11.995], [-3.194, 6.072, -11.909], [0.145, 1.221, -10.785], [3.514, 3.847, -10.348], [-1.746, 7.133, -10.237], [-1.731, 2.425, -10.171], [-3.335, 3.75, -10.171], [-0.109, 3.796, -10.173], [1.812, 7.173, -10.13], [-0.003, 8.226, -10.035], [-5.073, 5.967, -8.536], [1.73, 5.966, -8.483], [3.396, 4.747, -8.46], [-1.725, 6.006, -8.457], [-1.713, 1.215, -8.442], [-0.003, 4.817, -8.427], [-6.762, 4.768, -8.407], [-3.379, 4.794, -8.383], [1.686, 2.388, -6.812], [1.707, 7.175, -6.775], [3.388, 3.573, -6.776], [0.013, 3.603, -6.763], [-1.69, 7.183, -6.752], [-1.667, 2.405, -6.741], [-3.374, 3.579, -6.745], [0.002, 8.361, -6.738], [-3.382, 4.786, -5.067], [1.696, 5.979, -5.078], [0.008, 0.001, -5.066], [-1.689, 5.976, -5.072], [0.007, 4.785, -5.067], [-1.686, 1.19, -5.072], [3.385, 4.781, -5.081], [-5.075, 5.986, -5.094], [-1.692, 7.18, -3.384], [-3.384, 3.59, -3.384], [1.692, 2.393, -3.384], [0.0, 8.376, -3.384], [1.692, 7.18, -3.384], [0.0, 3.59, -3.384], [-1.692, 2.393, -3.384], [3.384, 3.59, -3.384], [-6.769, 4.786, -1.692], [-1.692, 5.983, -1.692], [3.384, 4.786, -1.692], [-5.077, 5.983, -1.692], [-3.384, 4.786, -1.692], [1.692, 5.983, -1.692], [0.0, 4.786, -1.692], [-1.692, 1.197, -1.692], [1.692, 2.393, 0.0], [0.0, 8.376, 0.0], [-1.692, 2.393, 0.0], [3.384, 3.59, 0.0], [-1.692, 7.18, 0.0], [-3.384, 3.59, 0.0], [1.692, 7.18, 0.0], [0.0, 3.59, 0.0], [3.384, 4.786, 1.692], [-5.077, 5.983, 1.692], [0.0, 4.786, 1.692], [-1.692, 1.197, 1.692], [-6.769, 4.786, 1.692], [-1.692, 5.983, 1.692], [-3.384, 4.786, 1.692], [1.692, 5.983, 1.692], [-1.692, 2.393, 3.384], [3.384, 3.59, 3.384], [1.692, 7.18, 3.384], [0.0, 3.59, 3.384], [1.692, 2.393, 3.384], [0.0, 8.376, 3.384], [-1.692, 7.18, 3.384], [-3.384, 3.59, 3.384], [-0.001, 4.784, 5.086], [-1.693, 1.189, 5.07], [-3.402, 4.798, 5.056], [1.689, 5.984, 5.076], [3.385, 4.788, 5.078], [-5.08, 5.998, 5.073], [0.013, 0.009, 5.07], [-1.689, 5.97, 5.063], [-1.702, 7.164, 6.719], [-1.679, 2.387, 6.734], [1.703, 2.414, 6.745], [-0.038, 8.372, 6.777], [3.423, 3.59, 6.77], [-3.342, 3.607, 6.754], [-0.02, 3.587, 6.793], [1.702, 7.153, 6.8], [1.773, 5.762, 8.429], [-0.008, 0.018, 8.439], [1.766, 1.367, 8.512], [-0.11, 4.72, 8.503], [-1.729, 6.133, 8.517], [-3.304, 4.794, 8.486], [-1.761, 1.342, 8.528], [3.534, 4.651, 8.548], [1.731, 8.278, 9.144], [-2.005, 3.471, 10.377], [4.828, 3.468, 10.386], [0.145, 5.827, 10.468], [0.114, 1.023, 10.518], [2.494, 4.553, 11.041], [-4.271, 4.732, 11.301], [0.25, 3.441, 11.707], [4.619, 5.861, 11.767], [-2.089, 5.901, 11.796], [0.258, 8.231, 11.73], [2.45, 7.047, 12.556], [2.431, 2.249, 12.66], [-2.001, 3.485, 13.213], [4.739, 3.501, 13.221], [0.184, 5.806, 13.253], [0.149, 1.029, 13.281], [2.455, 4.663, 13.912], [-4.327, 4.631, 13.976], [0.188, 3.445, 14.734], [0.172, 8.212, 14.743], [-2.049, 5.861, 14.718], [4.708, 5.859, 14.734], [2.448, 2.258, 15.479], [2.445, 7.037, 15.486], [0.188, 5.857, 16.194], [0.187, 1.074, 16.195], [-2.067, 3.434, 16.185], [4.703, 3.441, 16.192], [2.446, 4.644, 16.903], [-4.323, 4.648, 16.901], [-2.062, 5.859, 17.599], [4.706, 5.856, 17.608], [0.186, 3.437, 17.604], [0.188, 8.218, 17.608], [2.445, 7.04, 18.322], [2.439, 2.262, 18.314], [0.182, 5.851, 19.064], [0.185, 1.069, 19.076], [4.702, 3.438, 19.066], [-2.043, 3.427, 19.069], [2.444, 4.659, 19.864], [-4.317, 4.625, 19.816]]}}], "notes_on_the_results": {"notes": ["the chemical potentials given are in the middle of the range that the two crystals allow; the search could add or remove atoms at those, as if from a reservoir, and the interface energy includes what that gained; had the two crystals been their only source, with pure elements left over, the same cells would give about 1.9 J/m², or less if those elements reacted in turn"]}, "run_times": ["structure search with the learned potential PET-MAD (155 atoms): 963 s on 16 vCPUs (AMD EPYC).", "r²SCAN relaxation in our DFT code (155 atoms): 176 s on 16 vCPUs (AMD EPYC).", "r²SCAN single point in our DFT code (155 atoms): 825 s on 16 vCPUs (AMD EPYC)."]}